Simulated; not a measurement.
{"formula": "RbK2Na3Br6", "space_group": "C2/m", "property": "effective masses", "method": {"name": "r²SCAN+rVV10 without spin–orbit coupling or phonons, as the bare bands' conductivity masses, averaged over each edge's carriers at 300 K", "program": "The DFT code and BoltzTraP2 26.3.1", "known_error": "We have no test on bands as narrow as its holes', whose masses depend strongly on the functional, and whose real carriers often hop as small polarons, while in our tests the electrons' masses of 12 semiconductors were 8% off HSE06's."}, "notes": ["A carrier's mass is the harmonic mean over directions.", "The distance to the next band is the least at one k-point, among the states within 0.1 eV of the edge.", "The remaining notes are on the crystal's structure and ground state.", "The gap of a halide in r²SCAN+rVV10 is typically 25 to 35% too narrow, by our tests."], "values": {"electron_mass_mₑ": 0.36, "electron_density_of_states_mass_mₑ": 0.36, "effective_density_of_conduction_states_at_300_K_per_cm3": 5.3e+18, "conduction_bottom_at": "Γ", "distance_to_the_next_conduction_band_eV": 1.45, "hole_mass_mₑ": 3.4, "hole_masses_by_direction_mₑ": {"at 26° from [10−1]": 3.2, "along b": 3.4, "at 16° from [101]": 3.5}, "hole_density_of_states_mass_mₑ": 4.8, "effective_density_of_valence_states_at_300_K_per_cm3": 2.6e+20, "valence_top_at": "Γ", "distance_to_the_next_valence_band_eV": 0.0}, "structure": {"cell": {"a": 19.425, "b": 4.398, "c": 8.944, "beta": 104.45}, "sites": [["Rb", "2a", 0, 0, 0], ["K", "4i", 0.333, 0, 0.6657], ["Na", "2c", 0, 0, 0.5], ["Na", "4i", 0.3335, 0, 0.1688], ["Br", "4i", 0.1613, 0, 0.5971], ["Br", "4i", 0.1757, 0, 0.0707], ["Br", "4i", 0.4939, 0, 0.2745]], "relaxed_in": "r²SCAN+rVV10", "starting_structure": "a calculated one from the Alexandria database"}, "ground_state": {"method": "r²SCAN+rVV10", "program": "dft", "energy_above_hull_meV_per_atom": 21, "magnetic_order": "none"}, "run_times": {"this_property": ["r²SCAN+rVV10 single point with band energies, 6 runs (12 atoms, 24 k-points): from 9 s (bands at 50 k-points) to 26 s (bands at 320 k-points) on 16 vCPUs (Intel Xeon), summing to 99 s.", "BoltzTraP2, band interpolation and Boltzmann transport (12 atoms, 13 bands, 556 irreducible k-points): 38 s on 4 vCPUs (AMD EPYC).", "Together these used 29 vCPU-minutes."]}}